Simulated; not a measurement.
{"fragment": "MoOBr3", "formula": "MoOBr3", "face": "Mo(110)", "about": "Part of a network of reactions for the thermal atomic layer deposition of Mo on itself. The slab was cut from the crystal at rev-vdW-DF2's lattice (a = 3.149 Å), and is 6.7 Å thick, with its lowest 50% of atoms held. In rev-vdW-DF2's tests of this slab with Cl, CO and an adatom, a finer k-mesh than the energies' moved an energy of adsorption by up to 0.03 eV (1.5%), a wider cell (where the site was the same) by 0.02 eV (0.8%), and more held layers by 0.02 eV (0.9%), where the percentages are of those energies' mean size. ", "method": "Plane-wave PAW DFT. rev-vdW-DF2 made the structures and vibrations, from starts that learned potentials proposed, and r²SCAN+rVV10, optB88-vdW and RPBE are single points on those structures. optB88-vdW is close kin to rev-vdW-DF2, so their agreement shows little, and RPBE has no dispersion, so it binds large fragments too weakly. A star marks what is adsorbed. Each fragment is alone in its cell on a clean face, where a film that grows is crowded and rough. Energies are electronic, with no zero-point energy unless they say so. The slab is Mo64, with its lowest 32 atoms held, in a cell of 1.12 nm² by 22.5 Å, with a dipole correction. Its k-mesh is 2×2 shifted for structures and 3×3 for energies, which are extrapolated from a Gaussian smearing of 0.2 eV. Each energy had a search for lower electronic states. rev-vdW-DF2's also tested for a magnet, and the other methods have spin only where it found one. Free molecules and solids were relaxed in rev-vdW-DF2 too, in cells and meshes of their own, and each method has one cutoff for them and the slab. Atoms count as bonded within 1.22 times the sum of their covalent radii plus 0.1 Å, and hollows of different stacking aren't told apart. Wavenumbers are with the slab held still, so by the reduced mass the stretch of a bond to one of its atoms is too low, by up to about half where that atom is much the lighter.", "search": "The learned potential PET-MAD relaxed 112 starts, which were made by docking it at random sites. It then tried 96 changes to the lowest. Another learned potential relaxed 144 more starts. DFT relaxed 5 of the proposed structures.", "known_errors": ["Against 9 binding energies of H, O and small molecules on Ru, Rh and Ir, derived from measurements, the mean absolute error was 0.33 eV (29% of the mean size) in rev-vdW-DF2, 0.49 (43%) in r²SCAN+rVV10, 0.33 (29%) in optB88-vdW and 0.29 (25%) in RPBE. In rev-vdW-DF2, all of them were too strong. RPBE's error is mostly that of NH₃ and two alkanes, which it binds too weakly or not at all. In rev-vdW-DF2, 7 differences between them of over 0.2 eV (0.61 on average) were 25% off, and 100% had the right sign. So rev-vdW-DF2 missed our pass mark (0.2 eV and 25%, with differences under 50% off and 85% right in sign). Trends between faces are barely tested. No measured case had a halogen, a precursor or a large ligand, or was on Mo or a compound.", "In all 26 whole reactions that were checked against tabulated enthalpies (of metal halides, carbonyls and RuO₄), all four methods put the way from the gaseous precursor to the film too far uphill, by a mean 1.6 to 1.9 eV a molecule (47% to 57% of the mean size). Their spread doesn't show this error, and how it's shared among the steps is unknown.", "A random 75 early fragments were searched again, about three times as hard and from another seed. In rev-vdW-DF2 that found a state over 0.1 eV lower (3% of a mean formation energy) in 6 of them, by at most 0.8 eV. The larger ones among them had had about 50 to 65 starts on PET-MAD, where later ones have 112."], "first_starts_that_became_something_else_on_PET-MAD": {"MoOBr* + 2 Br*": 51, "MoOBr2* + Br*": 17, "MoBr2* + Br* + O*": 1, "MoO* + 3 Br*": 1}, "adsorption_energy_eV": {"reaction": "MoOBr3(g) → MoOBr3*", "unpaired_electrons_in_the_gas": 1, "rev-vdW-DF2": -5.92, "r²SCAN+rVV10": -6.42, "optB88-vdW": -5.81, "RPBE": -3.7, "range": "2.72 eV, 50% of their mean size (0.61 eV without RPBE)", "signs": "agree"}, "formation_energy_eV": {"reaction": "Mo(solid) + 3 HBr(g) + H2O(g) → MoOBr3* + 2.5 H2(g)", "rev-vdW-DF2": -6.61, "r²SCAN+rVV10": -7.18, "optB88-vdW": -6.84, "RPBE": -4.61, "range": "2.57 eV, 41% of their mean size (0.57 eV without RPBE)", "signs": "agree"}, "desorption": {"about": "Whole, by detailed balance with an ideal gas, assuming that every collision sticks with no barrier, on 15 sites a nm². It may react sooner. The adsorbate's atoms vibrate harmonically on a rigid slab, with imaginary modes and those under 50 cm⁻¹ raised to that, which understates the entropy of what is loosely bound.", "°C": [200, 300, 400], "rev-vdW-DF2_zero_point_change_on_adsorbing_eV": 0.01, "free_energy_of_adsorption_at_10_Pa_eV": {"rev-vdW-DF2": [-4.4, -4.09, -3.79], "r²SCAN+rVV10": [-4.89, -4.59, -4.28], "optB88-vdW": [-4.28, -3.98, -3.67], "RPBE": [-2.17, -1.86, -1.56]}, "log10_rate_constant_per_s": {"rev-vdW-DF2": [-43.2, -32.4, -24.8], "r²SCAN+rVV10": [-48.5, -36.7, -28.5], "optB88-vdW": [-42.0, -31.4, -23.9], "RPBE": [-19.5, -12.8, -8.1], "range": [29.0, 23.9, 20.4], "range_without_RPBE": [6.5, 5.3, 4.6]}}, "in_rev-vdW-DF2": {"bonded": "Mo to 4 Mo; Br to 2 Mo; Br to 3 Mo (×2); O to 3 Mo", "bonds_to_the_slab_Å": {"Mo1–Mo(s)": [2.45, 2.63, 2.64, 3.28], "Br2–Mo(s)": [2.78, 2.79], "Br3–Mo(s)": [2.8, 2.81, 2.94], "Br4–Mo(s)": [2.81, 2.82, 2.83], "O5–Mo(s)": [2.1, 2.15, 2.15]}, "own_bonds_Å": {"Mo1–Br2": 2.71, "Mo1–Br3": 2.65, "Mo1–Br4": 2.77, "Mo1–O5": 2.15}, "bader_charge_e": -1.98, "bader_charges_e": {"Mo1": 0.66, "Br2": -0.52, "Br3": -0.5, "Br4": -0.51, "O5": -1.11}, "work_function_eV": {"clean": 4.84, "with_it": 4.39}, "d_band_centre_of_the_bonded_atoms_when_clean_eV": -0.21, "largest_move_of_a_slab_atom_Å": 0.14, "wavenumbers_cm-1": "43 64 65 72 84 92 112 122 130 177 192 211 330 389 442", "poses_and_their_eV_above_it_on_the_structures_mesh": [["Mo to 4 Mo; Br to 2 Mo; Br to 3 Mo (×2); O to 3 Mo", 0.0], ["Mo to 4 Mo; Br to 3 Mo; Br to 2 Mo (×2); O to 2 Mo", 0.09], ["Mo to 3 Mo; Br to 3 Mo; Br to 2 Mo (×2); O to 3 Mo", 0.22]], "structure_Å": "Mo1 0.00 0.00 1.93; Br2 0.09 2.64 2.50; Br3 -2.61 -0.14 2.36; Br4 2.74 -0.18 2.30; O5 -0.04 -2.09 1.41; Mo(s) -2.29 1.37 0.02; Mo(s) -1.40 -1.22 0.06; Mo(s) 0.50 1.45 0.01; Mo(s) 1.40 -1.24 0.06; Mo(s) -0.45 3.95 0.10; Mo(s) -4.09 -1.17 0.03; Mo(s) 3.21 1.38 0.02; Mo(s) 4.11 -1.23 0.06; Mo(s) -0.39 -3.76 0.11"}, "run_times": ["a search for a fragment's poses with the learned potential PET-MAD (69 atoms): 373 s on 16 vCPUs (AMD EPYC).", "relaxations with a learned potential, and not DFT (69 atoms): 21 s on one shared H100.", "rev-vdW-DF2 relaxation of a slab, 6 runs (64 to 69 atoms): 29 to 168 s each on 16 vCPUs (AMD EPYC).", "rev-vdW-DF2 single point on a slab, with a search for lower electronic states, 4 runs (64 to 69 atoms): 19 to 383 s each on 16 vCPUs (AMD EPYC).", "r²SCAN+rVV10 single point on a slab, with a search for lower electronic states, 2 runs (64 to 69 atoms): 123 to 155 s each on 16 vCPUs (AMD EPYC).", "optB88-vdW single point on a slab, with a search for lower electronic states, 2 runs (64 to 69 atoms): 37 to 48 s each on 16 vCPUs (AMD EPYC).", "RPBE single point on a slab, with a search for lower electronic states, 2 runs (64 to 69 atoms): 32 to 51 s each on 16 vCPUs (AMD EPYC).", "rev-vdW-DF2 force constants of an adsorbate by finite differences in the DFT code (69 atoms): 402 s on 16 vCPUs (AMD EPYC)."]}